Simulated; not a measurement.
{"series": "Ions by the loss of NH2 from SiF(NH2)ₙ, in the gas", "what_changes": "the number of NH2 ligands, n", "about": "These values are gathered from the members' own records, and the series may have further members that aren't given here. A pair of members is compared in the methods that have both. The methods disagree on it if two put it in opposite orders, each by more than any stated margin, and it's otherwise too close to tell if one is within that margin. Signs are counted likewise. A percentage is null where the mean size is within the margin. Agreement between methods doesn't show that they're right.", "quantities": [{"quantity": "the threshold at 0 K of dissociative attachment, with the electron on what is lost, in eV", "methods_and_checks": ["A threshold is the least energy that an electron has to bring for the parts at rest, with no barrier or resonance calculated, and a negative one means that the step gives out energy. Single points in PySCF, in a triple-zeta basis with diffuse functions (quadruple zeta for CCSD(T)), on ωB97X-D3(BJ) structures, with a shared spin–orbit shift and, unless the value is vertical, zero-point energy. A member may never have been made. Each ion has the lowest form that any start reached. Other isomers weren't searched for, and may lie lower. Thresholds of attachment aren't checked against measurements."], "members": [{"member": "e⁻ + SiF(NH2) → SiF + NH2⁻", "ωB97M-V": 4.02, "PBE0-D3(BJ)": 3.97, "r²SCAN-D4": 3.94, "B2GP-PLYP-D3(BJ)": 3.93, "CCSD(T)": 3.9}, {"member": "e⁻ + SiF(NH2)2 → SiF(NH2) + NH2⁻", "ωB97M-V": 1.67, "PBE0-D3(BJ)": 2.04, "r²SCAN-D4": 2.09, "B2GP-PLYP-D3(BJ)": 1.86, "CCSD(T)": 1.74}, {"member": "e⁻ + SiF(NH2)3 → SiF(NH2)2 + NH2⁻", "ωB97M-V": 4.3, "PBE0-D3(BJ)": 4.15, "r²SCAN-D4": 4.05, "B2GP-PLYP-D3(BJ)": 4.19, "CCSD(T)": 4.2}], "agreement": {"margin": 0.05, "all methods": {"on_each_member's_sign": {"agree": 3, "disagree": 0}, "on_each_pair's_order": {"agree": 3, "disagree": 0}}, "PBE0-D3(BJ) against ωB97M-V": {"on_each_member's_sign": {"agree": 3, "disagree": 0}, "on_each_pair's_order": {"agree": 3, "disagree": 0}, "mean_difference": 0.0567, "mean_absolute_difference_as_percent_of_the_mean_size": 5.7, "mean_absolute_difference_in_changes_between_members_as_percent_of_their_mean_size": 19.8}, "r²SCAN-D4 against ωB97M-V": {"on_each_member's_sign": {"agree": 3, "disagree": 0}, "on_each_pair's_order": {"agree": 3, "disagree": 0}, "mean_difference": 0.03, "mean_absolute_difference_as_percent_of_the_mean_size": 7.5, "mean_absolute_difference_in_changes_between_members_as_percent_of_their_mean_size": 25.5}, "B2GP-PLYP-D3(BJ) against ωB97M-V": {"on_each_member's_sign": {"agree": 3, "disagree": 0}, "on_each_pair's_order": {"agree": 3, "disagree": 0}, "mean_difference": -0.00333, "mean_absolute_difference_as_percent_of_the_mean_size": 3.9, "mean_absolute_difference_in_changes_between_members_as_percent_of_their_mean_size": 11.4}, "CCSD(T) against ωB97M-V": {"on_each_member's_sign": {"agree": 3, "disagree": 0}, "on_each_pair's_order": {"agree": 3, "disagree": 0}, "mean_difference": -0.05, "mean_absolute_difference_as_percent_of_the_mean_size": 2.9, "mean_absolute_difference_in_changes_between_members_as_percent_of_their_mean_size": 7.2}}}, {"quantity": "the threshold at 0 K of dissociative ionisation, in eV", "methods_and_checks": ["A threshold is the least energy that an electron has to bring for the parts at rest, with no barrier or resonance calculated, and a negative one means that the step gives out energy. Single points in PySCF, in a triple-zeta basis with diffuse functions (quadruple zeta for CCSD(T)), on ωB97X-D3(BJ) structures, with a shared spin–orbit shift and, unless the value is vertical, zero-point energy. A member may never have been made. Each ion has the lowest form that any start reached. Other isomers weren't searched for, and may lie lower. The check that follows covers only the members that are marked as within it. On 16 measured thresholds of dissociative ionisation (of halomethanes, three hydrides and three carbonyls), ωB97M-V is off by a mean of 0.25 eV (2.1%), which passes the limit of 3% that was set beforehand, as do its trends."], "members": [{"member": "e⁻ + SiF(NH2) → SiF⁺ + NH2 + 2 e⁻", "ωB97M-V": 11.86, "PBE0-D3(BJ)": 12.03, "r²SCAN-D4": 12.03, "B2GP-PLYP-D3(BJ)": 11.91, "CCSD(T)": 11.98}, {"member": "e⁻ + SiF(NH2)2 → SiF(NH2)⁺ + NH2 + 2 e⁻", "ωB97M-V": 11.71, "PBE0-D3(BJ)": 11.76, "r²SCAN-D4": 11.67, "B2GP-PLYP-D3(BJ)": 11.72, "CCSD(T)": 11.81}, {"member": "e⁻ + SiF(NH2)3 → SiF(NH2)2⁺ + NH2 + 2 e⁻", "ωB97M-V": 11.18, "PBE0-D3(BJ)": 11.11, "r²SCAN-D4": 11.03, "B2GP-PLYP-D3(BJ)": 11.13, "CCSD(T)": 11.24}], "agreement": {"margin": 0.05, "all methods": {"on_each_member's_sign": {"agree": 3, "disagree": 0}, "on_each_pair's_order": {"agree": 3, "disagree": 0}}, "PBE0-D3(BJ) against ωB97M-V": {"on_each_member's_sign": {"agree": 3, "disagree": 0}, "on_each_pair's_order": {"agree": 3, "disagree": 0}, "mean_difference": 0.05, "mean_absolute_difference_as_percent_of_the_mean_size": 0.8, "mean_absolute_difference_in_changes_between_members_as_percent_of_their_mean_size": 35.3}, "r²SCAN-D4 against ωB97M-V": {"on_each_member's_sign": {"agree": 3, "disagree": 0}, "on_each_pair's_order": {"agree": 3, "disagree": 0}, "mean_difference": -0.00667, "mean_absolute_difference_as_percent_of_the_mean_size": 1.0, "mean_absolute_difference_in_changes_between_members_as_percent_of_their_mean_size": 47.1}, "B2GP-PLYP-D3(BJ) against ωB97M-V": {"on_each_member's_sign": {"agree": 3, "disagree": 0}, "on_each_pair's_order": {"agree": 3, "disagree": 0}, "mean_difference": 0.00333, "mean_absolute_difference_as_percent_of_the_mean_size": 0.3, "mean_absolute_difference_in_changes_between_members_as_percent_of_their_mean_size": 14.7}, "CCSD(T) against ωB97M-V": {"on_each_member's_sign": {"agree": 3, "disagree": 0}, "on_each_pair's_order": {"agree": 3, "disagree": 0}, "mean_difference": 0.0933, "mean_absolute_difference_as_percent_of_the_mean_size": 0.8, "mean_absolute_difference_in_changes_between_members_as_percent_of_their_mean_size": 8.8}}}, {"quantity": "the threshold at 0 K of dissociative attachment, with the electron on what remains, in eV", "methods_and_checks": ["A threshold is the least energy that an electron has to bring for the parts at rest, with no barrier or resonance calculated, and a negative one means that the step gives out energy. Single points in PySCF, in a triple-zeta basis with diffuse functions (quadruple zeta for CCSD(T)), on ωB97X-D3(BJ) structures, with a shared spin–orbit shift and, unless the value is vertical, zero-point energy. A member may never have been made. Each ion has the lowest form that any start reached. Other isomers weren't searched for, and may lie lower. Thresholds of attachment aren't checked against measurements."], "members": [{"member": "e⁻ + SiF(NH2) → SiF⁻ + NH2", "ωB97M-V": 3.95, "PBE0-D3(BJ)": 3.56, "r²SCAN-D4": 3.44, "B2GP-PLYP-D3(BJ)": 3.81, "CCSD(T)": 3.8}, {"member": "e⁻ + SiF(NH2)2 → SiF(NH2)⁻ + NH2", "ωB97M-V": 2.74, "PBE0-D3(BJ)": 2.75, "r²SCAN-D4": 2.76, "B2GP-PLYP-D3(BJ)": 2.85, "CCSD(T)": 2.79}, {"member": "e⁻ + SiF(NH2)3 → SiF(NH2)2⁻ + NH2", "ωB97M-V": 3.73, "PBE0-D3(BJ)": 3.7, "r²SCAN-D4": 3.68, "B2GP-PLYP-D3(BJ)": 3.8, "CCSD(T)": 3.77}], "agreement": {"margin": 0.05, "all methods": {"on_each_member's_sign": {"agree": 3, "disagree": 0}, "on_each_pair's_order": {"agree": 2, "disagree": 1}}, "PBE0-D3(BJ) against ωB97M-V": {"on_each_member's_sign": {"agree": 3, "disagree": 0}, "on_each_pair's_order": {"agree": 2, "disagree": 1}, "mean_difference": -0.137, "mean_absolute_difference_as_percent_of_the_mean_size": 4.1, "mean_absolute_difference_in_changes_between_members_as_percent_of_their_mean_size": 33.1}, "r²SCAN-D4 against ωB97M-V": {"on_each_member's_sign": {"agree": 3, "disagree": 0}, "on_each_pair's_order": {"agree": 2, "disagree": 1}, "mean_difference": -0.18, "mean_absolute_difference_as_percent_of_the_mean_size": 5.6, "mean_absolute_difference_in_changes_between_members_as_percent_of_their_mean_size": 43.8}, "B2GP-PLYP-D3(BJ) against ωB97M-V": {"on_each_member's_sign": {"agree": 3, "disagree": 0}, "on_each_pair's_order": {"agree": 2, "disagree": 0, "too_close_to_tell": 1}, "mean_difference": 0.0133, "mean_absolute_difference_as_percent_of_the_mean_size": 3.1, "mean_absolute_difference_in_changes_between_members_as_percent_of_their_mean_size": 20.7}, "CCSD(T) against ωB97M-V": {"on_each_member's_sign": {"agree": 3, "disagree": 0}, "on_each_pair's_order": {"agree": 2, "disagree": 0, "too_close_to_tell": 1}, "mean_difference": -0.02, "mean_absolute_difference_as_percent_of_the_mean_size": 2.3, "mean_absolute_difference_in_changes_between_members_as_percent_of_their_mean_size": 16.5}}}]}